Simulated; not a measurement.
{"formula": "Co3Ti3Te2O16", "space_group": "Cm", "property": "Bader charges", "method": {"name": "r²SCAN+U (U = 2.3 eV on Co and 1.4 eV on Ti), with Bader's analysis of the density", "program": "our DFT code", "known_error": "In our tests on over 100 crystals, our DFT code's and VASP's mean charges of an element differed by 0.01 e in the median, and by about 0.3 e at most, in perchlorates, where our DFT code's match a calculation with all the electrons."}, "notes": ["Sites are numbered by element in the order of the structure's list, and are given only where an element's atoms differ by 0.05 e or more.", "A Bader charge is not an oxidation state: in a salt it's usually smaller, and in an alloy it also counts how the atoms share the space.", "Our own script averages the atoms' charges, and gives any maximum of the density on a bond between two like atoms of a non-metal or metalloid to those atoms.", "The values leave out spin–orbit coupling.", "The remaining notes are on the crystal's structure and ground state.", "In our tests on oxides, the gap in r²SCAN with a U missed measured ones by 0.5 eV on average, and was about as often too wide as too narrow.", "r²SCAN+U can choose the wrong magnetic order, or give one to a crystal that really has none."], "caution": "The crystal's structure or ground state is in some doubt; see the notes after the results.", "structure": {"cell": {"a": 10.445, "b": 5.867, "c": 9.116, "beta": 91.28}, "sites": [["Co", "2a", 0, 0, 0], ["Co", "4b", 0.0836, 0.2543, 0.5032], ["Ti", "2a", 0.3321, 0, 0.518], ["Ti", "4b", 0.2585, 0.2506, 0.0091], ["Te", "2a", 0.5091, 0, 0.7838], ["Te", "2a", 0.845, 0, 0.2879], ["O", "2a", 0.0074, 0, 0.39], ["O", "2a", 0.1639, 0, 0.5942], ["O", "2a", 0.1782, 0, 0.096], ["O", "2a", 0.3553, 0, 0.9067], ["O", "2a", 0.504, 0, 0.4131], ["O", "2a", 0.6452, 0, 0.6377], ["O", "2a", 0.6983, 0, 0.1471], ["O", "2a", 0.8207, 0, 0.9001], ["O", "4b", 0.0893, 0.2657, 0.8956], ["O", "4b", 0.2702, 0.2636, 0.4033], ["O", "4b", 0.4042, 0.2763, 0.1491], ["O", "4b", 0.4234, 0.2135, 0.6512]], "relaxed_in": "r²SCAN+U (U = 2.3 eV on Co and 1.4 eV on Ti)", "starting_structure": "a calculated one from the Alexandria database"}, "values": {"mean_charges_e": {"Co": 1.54, "Ti": 2.38, "Te": 3.43, "O": -1.16}, "charges_of_unlike_sites_e": {"Co1": 1.43, "Co2": 1.59, "O1": -1.15, "O2": -1.04, "O3": -1.15, "O4": -1.24, "O5": -0.99, "O6": -1.07, "O7": -1.2, "O8": -1.17, "O9": -1.23, "O10": -1.21, "O11": -1.19, "O12": -1.16}, "mean_basin_volumes_Å3": {"Co": 8.5, "Ti": 6.9, "Te": 8.6, "O": 13.5}}, "ground_state": {"method": "r²SCAN+U", "program": "our DFT code", "energy_above_hull_meV_per_atom": 124, "magnetic_order": "ferrimagnetic", "kind_of_order_is_decided_in_this_method": false}, "notes_on_the_results": {"notes": ["The remaining notes are on the crystal's structure and ground state.", "Started from a learned potential's guess instead, DFT relaxes the crystal into another form, with space group P1 and 11.48 Å³ per atom, which is 6 meV per atom lower, and which the energy above the hull doesn't count.", "The magnetic order is undecided, since most of the net moment is that of Co spins, alone or in chains or layers, on which the other spins' couplings largely cancel, and no order was obtained that differs only in that these alternate."]}, "run_times": {"this_property": ["Our DFT code, r²SCAN+U single point with Bader charges (24 atoms, 128 k-points, spin-polarised): 2.5 min on 16 vCPUs (AMD EPYC)."]}}